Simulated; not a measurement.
{"formula": "TmAgSe2", "space_group": "P2_12_12_1", "property": "lattice thermal conductivity", "of": {"temperature_K": 300}, "method": {"name": "the phonons' Boltzmann equation with three-phonon, four-phonon and isotope scattering, and wave-like tunnelling between branches, on forces from r²SCAN", "program": "Our DFT code, phono3py 4.13 and FourPhonon 1.3, with our own scripts for the force constants", "known_error": "In our test of r²SCAN near 300 K on 7 crystals with such strongly damped phonons, it was typically a factor of 1.4 from the measured value, and mostly too low."}, "notes": ["The crystal is taken as perfectly ordered, and any mixing of its elements on one kind of site, as in a solid solution, would usually lower the conductivity, and greatly if their masses differ widely.", "The conductivity is a mean over directions, for the perfect lattice as it is at 0 K, whether or not that survives to this temperature.", "The force constants were fitted to the forces in 86 randomly displaced supercells, with Born charges found by perturbation theory in our DFT code with r²SCAN.", "The strongest bonds set the cubic forces' share, which says little of a loosely held atom.", "The carriers' medians are weighted by the heat that each mode carries, and that of the free path needn't be the product of the other two. These medians follow whichever modes still carry the heat, so more scattering can raise them.", "Branches are counted from the lowest at each wavevector.", "The phonons' mesh has 585 wavevectors, and a listed mode's share of the heat is that of all its equivalent wavevectors together. The modes nearest Γ also stand for the longer waves that the mesh misses, so their shares, and those of the lowest frequencies, depend on the mesh. The four-phonon rates are sampled at random, so the lifetime and share of a mode that is scattered mostly that way can be far off.", "Tunnelling between branches is in the conductivity, and is left out of the shares of the heat and of the medians.", "The 4f levels of Tm, which scatter phonons and hold heat in a real crystal, are left out.", "An element's sites are numbered in the order in which the structure lists them.", "Wavevectors q are in the reciprocal axes of the conventional cell.", "Our tests of these vibrations against measurement had no crystal with a partly filled 4f shell in the core.", "The remaining notes are on the crystal's structure and ground state.", "Tm is calculated as trivalent, with its 4f electrons held in the core, so their moment and levels are left out. Its PAW file is pslibrary's, regenerated with an added f projector that was set by agreement with VASP.", "Tm's empty 4f level may really lie below the conduction band, and narrow the gap.", "r²SCAN puts Cu's and Ag's filled d levels too high, so such a compound's gap is typically 0.6 to 1.1 eV too narrow, and can close."], "caution": "Some of these results are doubtful; see the notes after them.", "values": {"conductivity_W_per_m_K": 0.86, "conductivity_by_axis_W_per_m_K": {"a": 0.89, "b": 0.79, "c": 0.9}, "isotopically_pure_conductivity_W_per_m_K": 0.86, "conductivity_in_100_nm_grains_W_per_m_K": 0.66, "conductivity_by_axis_within_one_100_nm_grain_W_per_m_K": {"a": 0.64, "b": 0.62, "c": 0.72}, "frequency_below_which_heat_is_carried_in_100_nm_grains_cm-1": {"50%": 28, "90%": 92}, "percent_of_heat_by_the_lowest_three_branches_in_100_nm_grains": 55, "lattice_thermal_diffusivity_mm2_per_s": 0.51, "isochoric_heat_capacity_MJ_per_m3_K": 1.67, "heat_carriers": {"median_free_path_nm": 27, "median_speed_km_per_s": 1.6, "median_lifetime_ps": 17, "percent_of_heat_capacity_that_carries_half_the_heat": 0.3}, "frequency_below_which_heat_is_carried_cm-1": {"50%": 21, "90%": 77}, "percent_of_heat_by_frequency_cm-1": {"0 to 20": 48, "20 to 40": 28, "40 to 60": 9, "60 to 80": 6, "80 to 100": 4, "100 to 120": 3, "over 120": 4}, "percent_of_heat_by_branch": {"1": 27, "2": 24, "3": 16, "4": 5, "5": 3, "6": 2, "7 to 48": 22}, "modes_that_carry_the_most_heat": [{"branch": 3, "at": "q = (1/13, 0, 0)", "equivalent_wavevectors": 2, "frequency_cm-1": 20, "speed_km_per_s": 3.1, "lifetime_ps": 38, "percent_of_heat": 4.3}, {"branch": 2, "at": "q = (1/13, 0, 0)", "equivalent_wavevectors": 2, "frequency_cm-1": 12, "speed_km_per_s": 1.9, "lifetime_ps": 82, "percent_of_heat": 3.6}, {"branch": 3, "at": "q = (0, 0, 1/5)", "equivalent_wavevectors": 2, "frequency_cm-1": 18, "speed_km_per_s": 3.6, "lifetime_ps": 32, "percent_of_heat": 3.6}, {"branch": 1, "at": "q = (1/13, 0, 1/5)", "equivalent_wavevectors": 4, "frequency_cm-1": 13, "speed_km_per_s": 1.6, "lifetime_ps": 60, "percent_of_heat": 3.1}, {"branch": 3, "at": "q = (0, 1/9, 0)", "equivalent_wavevectors": 2, "frequency_cm-1": 18, "speed_km_per_s": 3.2, "lifetime_ps": 27, "percent_of_heat": 2.9}, {"branch": 1, "at": "q = (1/13, 0, 0)", "equivalent_wavevectors": 2, "frequency_cm-1": 10, "speed_km_per_s": 1.7, "lifetime_ps": 85, "percent_of_heat": 2.9}, {"branch": 1, "at": "q = (1/13, 1/9, 1/5)", "equivalent_wavevectors": 8, "frequency_cm-1": 16, "speed_km_per_s": 1.6, "lifetime_ps": 33, "percent_of_heat": 2.8}, {"branch": 2, "at": "q = (0, 1/9, 1/5)", "equivalent_wavevectors": 4, "frequency_cm-1": 14, "speed_km_per_s": 1.7, "lifetime_ps": 54, "percent_of_heat": 2.6}], "heat_capacity_weighted_anharmonic_linewidth_percent_of_frequency": 5.6, "cubic_forces_at_classical_thermal_displacements_percent_of_harmonic": 23, "four_phonon_percent_of_heat_carrying_phonons_scattering": 17, "tunnelling_percent_of_conductivity": 25}, "structure": {"cell": {"a": 4.169, "b": 6.803, "c": 13.614}, "sites": [["Ag", "4a", 0.0122, 0.208, 0.3761], ["Tm", "4a", 0.2275, 0.7098, 0.3715], ["Se", "4a", 0.2271, 0.585, 0.7258], ["Se", "4a", 0.2324, 0.9846, 0.5276]], "relaxed_in": "r²SCAN", "starting_structure": "a calculated one from the Materials Project"}, "ground_state": {"method": "r²SCAN", "program": "our DFT code", "energy_above_hull_meV_per_atom": 5, "magnetic_order_without_4f_moments": "none"}, "notes_on_the_results": {"notes": ["The conductivity would be 17% higher without four-phonon scattering, and unchanged in the relaxation-time approximation.", "Our own correction for the longest sound waves, which phono3py's mesh samples poorly, gives 14% of the conductivity.", "The grains' walls are taken to scatter every phonon. The conductivity in grains includes 0.21 W/(m K) of tunnelling, which was calculated again with the walls' scattering added to the modes' widths. The values by axis within one grain include tunnelling.", "Tunnelling isn't calculated again for the mean values without four-phonon scattering and with one isotope of each element, but is held at 0.21 W/(m K).", "By the fitted force constants, the lowest optical mode at Γ is 26 cm⁻¹, with 77% of its kinetic energy on Ag and 17% on Se (15% on Se1); and the lowest mode of the waves that double the cell, at q = (0, 0, 1/2), is 21 cm⁻¹, with 44% of its kinetic energy on Ag, 28% on Tm and 28% on Se (17% on Se1 and 11% on Se2). Under 40 cm⁻¹ the fit can be off by tens of cm⁻¹, and can hide a weak instability. A mode can be low because its atoms are heavy, so these shares needn't show which atom is held most loosely.", "At 300 K its phonons are strongly damped. Heat then also shifts their frequencies, which is left out, and can change the value by a third or more.", "A separate calculation of its harmonic spectrum, by frozen waves, found no imaginary mode at its own wavevectors.", "The remaining notes are on the crystal's structure and ground state.", "The crystal lies 5 meV per atom above another structure of this formula, one built by analogy with a form of TmAgTe₂, in space group P-42_1m."]}, "run_times": {"this_property": ["Drawing of randomly displaced supercells: 2 s on 4 vCPUs (Intel Xeon).", "Our DFT code, r²SCAN single point, 90 runs: from 12 s (48 atoms, 2×2×2 k-mesh) to 3.0 min (80 atoms, 16 k-points) on 16 vCPUs, summing to 79 min.", "Our DFT code, r²SCAN DFPT permittivity and Born charges with their ground state (16 atoms, 48 k-points, 960-point k-mesh for the field's response in a reduced basis): 12 min on 16 vCPUs (Intel Xeon).", "phono3py and FourPhonon, phonon Boltzmann transport with three-phonon scattering and randomly sampled four-phonon processes, after a fit of force constants to given forces (16 atoms, 585 three-phonon q-points): 4.7 min on 16 vCPUs (AMD EPYC).", "Together these used 26 vCPU-hours."]}}